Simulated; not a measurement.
{"formula": "TiSb2", "space_group": "C2/m", "property": "electric field gradients and quadrupole couplings", "method": {"name": "r²SCAN", "program": "dft", "known_error": "In our tests on 74 crystals, 83 quadrupole couplings of various elements lay typically 10% from the measured ones, and within 25% four times in five, though small ones can be far off."}, "notes": ["The gradients are for atoms at rest. Vzz is the tensor's principal value of largest size. A coupling is the size of eQVzz/h, for the isotope's tabulated quadrupole moment Q (Stone, IAEA, INDC(NDS)-0833, 2021). A site's number counts its element's sites in the structure's order.", "Spin–orbit coupling is left out, which can move the gradients at and beside Sb. In our tests it moved some heavy elements' by next to nothing, and Bi's in Bi₂Se₃ by over half."], "caution": "Some of these results are doubtful; see the notes after them.", "structure": {"cell": {"a": 10.118, "b": 3.69, "c": 8.374, "beta": 118.66}, "sites": [["Ti", "4i", 0.1465, 0, 0.1845], ["Sb", "4i", 0.1583, 0, 0.5457], ["Sb", "4i", 0.4006, 0, 0.1076]], "relaxed_in": "r²SCAN", "starting_structure": "a calculated one from the Alexandria database"}, "values": {"sites": {"Ti": {"Vzz_1e21_V_per_m2": -2.12, "asymmetry": 0.15, "isotope": "49Ti", "quadrupole_coupling_size_MHz": 12.7, "highest_NQR_line_MHz": 2.71}, "Sb1": {"Vzz_1e21_V_per_m2": -28.8, "asymmetry": 0.86, "Vzz_axis": "at 43° to its shortest bond (to Ti)", "isotope": "121Sb", "quadrupole_coupling_size_MHz": 379, "highest_NQR_line_MHz": 103}, "Sb2": {"Vzz_1e21_V_per_m2": -8.54, "asymmetry": 0.35, "Vzz_axis": "at 48° to its shortest bond (to Ti)", "isotope": "121Sb", "quadrupole_coupling_size_MHz": 112, "highest_NQR_line_MHz": 32.9}}}, "ground_state": {"method": "r²SCAN", "program": "dft", "energy_above_hull_meV_per_atom": 64, "magnetic_order": "none"}, "notes_on_the_results": {"notes": ["By Löwdin's projections, Sb1's p orbital along the axis of Vzz holds 1.32 electrons, and the two across it 1.02 each on average; Sb2's p orbital along the axis of Vzz holds 1.24 electrons, and the two across it 1.16 each on average. These counts move charge from anions to cations, so they compare only between sites with like neighbours, and to about 0.03 electron. In our tests such counts followed large changes of a gradient, but not always those of about 10%.", "At Ti, a coarser mesh of k-points may change the gradient by up to a quarter, or by 0.04 × 10²¹ V/m² where it is small.", "Where the asymmetry is near 1, Vzz's sign and axis say little.", "The remaining notes are on the crystal's structure and ground state.", "The crystal lies 64 meV per atom above another structure of this formula, a measured one (COD 8100156) in space group I4/mcm."]}, "run_times": {"this_property": ["r²SCAN single point with electric field gradients, 2 runs (6 atoms): 28 s (1,470 k-points) and 51 s (3,072 k-points) on 16 vCPUs (Intel Xeon).", "r²SCAN single point (6 atoms, 756 k-points): 56 s on 4 vCPUs (Intel Xeon).", "Together these used 25 vCPU-minutes."]}}